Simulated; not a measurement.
{"formula": "La4PSe3", "space_group": "Cmmm", "property": "surface energy and work function", "of": {"face": "(0 1 0)", "terminations": ["La, with 2 Se at 0.10 Å beneath it as cut", "La2PSe, with La at 2.94 Å beneath it as cut"]}, "method": {"name": "r²SCAN+rVV10 on a slab", "program": "dft", "known_error": "In our r²SCAN tests, work functions were 0.2 eV too low on average and up to 0.7 (37 faces of 16 crystals), and five elements' mean surface energies within 21% of measurement; compounds' are untested."}, "notes": ["The surface stress is rough: in our test on one face of a metal, it went from 0.8 to 1.9 N/m with the mesh and the thickness.", "The cut breaks 8.1 La–Se (3.04 to 3.14 Å) and 2.7 La–P (2.94 Å) bonds per nm², for the two new faces together.", "The slab's two sides differ, so its energy and stress are their means, and any pair of numbers is in the order of the terminations.", "The slab is bare and stoichiometric. A learned potential (PET-OMat) chose its cut and starting positions, from which r²SCAN+rVV10 relaxed it, with its middle held. A reconstruction may have been missed, and no other thickness was tried."], "structure": {"cell": {"a": 8.618, "b": 12.162, "c": 4.277}, "sites": [["La", "4g", 0.2636, 0, 0], ["La", "4j", 0, 0.2581, 0.5], ["P", "2c", 0.5, 0, 0.5], ["Se", "2d", 0, 0, 0.5], ["Se", "4e", 0.25, 0.25, 0]], "relaxed_in": "r²SCAN+rVV10", "starting_structure": "a calculated one from the Open Quantum Materials Database", "slab": {"atoms": 24, "thickness_A": 18.2, "surface_cell": {"a": 4.28, "b": 8.62, "gamma": 90.0}}}, "values": {"mean_surface_energy_J_per_m2": 0.77, "work_function_eV": [2.4, 2.51], "mean_tensile_surface_stress_averaged_over_directions_N_per_m": 1.1, "outer_atoms_move_out_from_slab_middle_A": [{"La": -0.31}, {"La": -0.12, "P": 0.0, "Se": 0.09}]}, "ground_state": {"method": "r²SCAN+rVV10", "program": "dft", "energy_above_hull_meV_per_atom": 2, "magnetic_order": "none"}, "run_times": {"this_property": ["The learned potential PET-OMat, first guess at the structure, which DFT may not use (8 atoms): 9 s on 4 vCPUs (AMD EPYC).", "The learned potential PET-OMat, screening and relaxations of candidate slabs, 3 runs (at most 112 atoms): from 26 s (1 face) to 2.8 min (13 faces) on 16 vCPUs, summing to 3.8 min.", "r²SCAN+rVV10 relaxation in a fixed cell, 4 runs (cell with vacuum): from 26 s (16 atoms, 45 k-points, 5 steps) to 1.9 min (32 atoms, 25 k-points, 5 steps) on 16 vCPUs, summing to 4.2 min.", "r²SCAN+rVV10 single point, 8 runs: from 18 s (8 atoms, 1,040 k-points) to 2.1 min (32 atoms, 56 k-points, cell with vacuum) on 16 vCPUs, summing to 7.4 min.", "Together these used 4.1 vCPU-hours.", "These runs were for 4 cuts of its faces together."]}}